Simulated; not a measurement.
{"subject": "Diffusion of one Pt adatom on W(110) under 1.5% of biaxial compression", "series": ["Adatoms on W(110) under 1.5% of biaxial compression, in which the adatom changes", "Pt adatoms on W(110), under strain, in which the biaxial strain changes"], "substrate": "The cell has W₆₄ and one adatom, in 10.79 × 10.79 Å at 109°, and is 22.2 Å high. It was cut from the bcc crystal (a = 3.162 Å in r²SCAN+rVV10), with close-packed rows along x, and its lowest 32 atoms are held. The clean slab was relaxed in each semilocal method, also from one random shake, which found nothing lower by over 0.02 eV. No other reconstruction was tried, whatever the real face does.", "method": {"r²SCAN+rVV10": "Plane-wave PAW in the DFT code, with a cutoff of 570 eV (the middle of a smooth one), 3 × 3 k-points centred on Γ, Gaussian smearing of 0.15 eV extrapolated to zero, and a dipole correction. Sites and saddles were run without spin, unless a test of each found a lower magnetic state. Each site and saddle is converged to 0.03 eV/Å on DFT's own forces, and each saddle's DFT curvature along its path is negative or nearly zero, unless a doubt says otherwise. Forces had an SCF tolerance of 1e-6 eV an atom, which is looser than the default. Each energy had the default, and the program's search for lower electronic states.", "PBEsol": "Converged in the same way at its own lattice constant (-0.2%), with a cutoff of 420 eV. Its points began at r²SCAN+rVV10's, and it had no search of its own for other sites or paths.", "RPBE": "Converged in the same way at its own lattice constant (+1.1%), with a cutoff of 420 eV. Its points began at r²SCAN+rVV10's, and it had no search of its own for other sites or paths.", "search": "The learned potential PET-MAD-S v1.6.0, corrected to this case's 11 r²SCAN+rVV10 points, proposed the structures. From 6 unlike places it found 1 site and traced 2 paths between sites, and 2 exchanges with one surface atom, of which DFT followed the lowest if it came within about 0.6 eV of the hops. Every energy here is DFT's, but which sites a saddle joins, and the stability of each point in other directions, rest on that corrected potential. An exchange that DFT didn't follow can still end far below the adatom's lowest site.", "left_out": "The energies have no zero-point or thermal part, and no spin–orbit coupling. The cell is neutral, and the surface has no defects but those named."}, "known_errors": ["No measurement on a strained, capped, alloyed or partly covered metal was compared. Against 87 measured barriers on flat faces, mostly of metals, r²SCAN+rVV10's median error is 26% (0.08 eV), more often too high than too low, which misses our mark of 20%. Between cases that share an adatom or a substrate and differ by over 0.1 eV, it has the right order in 169 of 186 pairs, with a mean error of 47% of the mean difference. The measurements have errors too, and those of different laboratories sometimes differ severalfold. On the 67 that all three have, the median errors are 25% in r²SCAN+rVV10, 26% in PBEsol and 19% in RPBE.", "Against 26 measured adsorption energies of metal atoms, nearly all on metals, r²SCAN+rVV10's median error is 26% (0.53 eV; always guessing the measured median gives 15%), and it binds too strongly in 21. That misses our mark of 10%.", "A harder search from other starts, begun on another potential, was made for 24 random cases of this sort. It changed none of 31 barriers by over 0.03 eV, and 2 more had a value in only one of the searches. Rearranged structures are only met by chance, and it met one over 0.1 eV below the usual search's lowest in 1 of those cases. In one its lowest site was 1.6 eV (20%) higher.", "In 15 random cases on flat metals, two more layers with a finer k-mesh and more vacuum changed barriers by a mean of 0.01 eV (2% of their mean size) and at most 0.03 eV, and adsorption energies by a mean of 0.04 eV (1% or less of their mean size) and at most 0.14 eV. In 1 case the larger cell gave no barrier. In one more the two cells' lowest sites were unlike structures, 2.8 eV apart.", "In 11 random cases on flat metals, a wider cell changed barriers by a mean of 0.01 eV (3% of their mean size) and at most 0.07 eV, and adsorption energies by a mean of 0.04 eV (1% of their mean size) and at most 0.11 eV. In one more the two cells' lowest sites were unlike structures, 1.1 eV apart."], "meanings": "An adsorption energy is from the clean slab and the free atom, and is negative where the atom binds. A barrier for hopping is the highest saddle on the lowest route that was found from the adatom's lowest site to a copy of it, less that site's energy. A structure counts as rearranged, and not as a site, if an atom of the slab has left its place, or if the adatom lies over 2 Å below where it would touch the slab from above (by covalent radii).", "energies_eV": {"barrier for hopping, in the easiest direction": {"r²SCAN+rVV10": 0.677, "PBEsol": 0.651, "RPBE": 0.573}, "adsorption energy": {"r²SCAN+rVV10": -6.921, "PBEsol": -7.106, "RPBE": -5.913}}, "agreement_between_methods": ["The barrier for hopping spans 0.104 eV among these 3 methods, or 16% of their mean size.", "The adsorption energy spans 1.193 eV among these 3 methods, or 18% of their mean size.", "They agree on the sign of each energy that more than one of them gives."], "rates_per_second": {"about": "At 25, 100, 250 and 400 °C, for crossing one copy of that saddle from the site that its barrier counts from, by transition-state theory with no tunnelling or recrossing. Every method takes r²SCAN+rVV10's prefactors, which treat the adatom alone, on a held slab, as a quantum harmonic oscillator. The prefactors haven't been checked against measurements, and an error of 0.1 eV in a barrier changes a rate 49-fold at 25 °C and 5.6-fold at 400 °C.", "hopping, in the easiest direction": {"prefactor": "8.5e11, 8.5e11, 8.5e11, 8.5e11 (from vibrations of 0.8, 2.6 and 4.6 THz at the site, and 2.5 and 4.8 THz across the saddle)", "r²SCAN+rVV10": "3.1e0, 6.1e2, 2.6e5, 7.2e6", "PBEsol": "8.4e0, 1.4e3, 4.5e5, 1.1e7", "RPBE": "1.7e2, 1.5e4, 2.6e6, 4.4e7", "fastest_over_slowest": "57, 25, 10, 6"}}, "routes_in_r²SCAN+rVV10": {"barrier for hopping, in the easiest direction": "Routes of this height span the whole plane. On the corrected potential one of them has 1 move, of 2.7 Å, and advances by (-2.7, 0.0) Å."}, "sites_and_saddles_in_r²SCAN+rVV10": {"lowest site": {"place": "a long bridge (the lattice's own site)", "nearest_neighbours_A": "2 W at 2.52, 1 W at 2.87, 1 W at 2.89", "height_over_the_clean_slab's_outermost_atom_A": 1.93, "most_displaced_atom_of_the_slab": "W, by 0.09 Å", "adatom's_Bader_charge_e": -0.78, "adatom's_Hirshfeld_moment_muB": 0.0, "change_in_the_work_function_eV": -0.28, "atoms_around_the_adatom_A": "Pt 0.00 0.00 0.00; W -0.96 -1.33 -1.91; W 0.94 1.35 -1.91; W 1.77 -1.25 -1.88; W -1.79 1.27 -1.88; W -0.01 0.01 -4.11"}, "saddle of the hop": {"energy_over_the_lowest_site_eV": 0.677, "place": "a short bridge", "nearest_neighbours_A": "2 W at 2.47", "height_over_the_clean_slab's_outermost_atom_A": 2.03, "most_displaced_atom_of_the_slab": "W, by 0.07 Å", "adatom's_Bader_charge_e": -0.74, "adatom's_Hirshfeld_moment_muB": 0.0, "change_in_the_work_function_eV": -0.23, "adatom's_rough_share_of_the_motion_along_the_path": 0.95, "atoms_around_the_adatom_A": "Pt 0.00 0.00 0.00; W -0.47 1.34 -2.02; W 0.47 -1.34 -2.02; W -2.25 -1.27 -2.00; W 2.25 1.27 -2.00; W 3.15 -1.27 -2.02; W -3.15 1.28 -2.02"}}, "clean_surface": {"work_function_eV": {"r²SCAN+rVV10": 5.06, "PBEsol": 4.96, "RPBE": 4.74}, "top_layer's_d_band_centre_from_the_Fermi_level_eV": {"r²SCAN+rVV10": {"W": -0.02}}}, "free_atom": {"moment_muB": {"r²SCAN+rVV10": 2.0, "PBEsol": 2.0, "RPBE": 2.0}, "has_fractional_occupations_in": ["PBEsol"]}, "run_times": ["r²SCAN+rVV10 relaxation of a bulk metal in the DFT code (1 atoms): 9 s on 8 vCPUs (AMD EPYC).", "r²SCAN+rVV10 relaxation of a clean slab (64 atoms): 350 s on 16 vCPUs (AMD EPYC).", "search for sites and paths on the learned potential PET-MAD-S v1.6.0 (65 atoms): 209 s on 8 vCPUs (AMD EPYC).", "r²SCAN+rVV10 single points that steer the search in the DFT code, 3 runs (65 atoms): 16 to 23 s each on one H100.", "search for sites and paths on the learned potential PET-MAD-S v1.6.0, corrected to the DFT points so far, 3 runs (65 atoms): 76 to 428 s each on 8 vCPUs (AMD EPYC, Intel Xeon).", "r²SCAN+rVV10 points that settle a minimum, and its search for lower states, in the DFT code (65 atoms): 53 s on one H100.", "r²SCAN+rVV10 points that settle a saddle, and its search for lower states, in the DFT code (65 atoms): 68 s on one H100.", "r²SCAN+rVV10 single point of a clean slab, with the search for lower states, in the DFT code (64 atoms): 1,262 s on 16 vCPUs (AMD EPYC 9755).", "r²SCAN+rVV10 states of a free atom in the DFT code (1 atoms): 323 s on 8 vCPUs (AMD EPYC).", "r²SCAN+rVV10 single points for the adatom's vibrations in the DFT code, 2 runs (65 atoms): 30 to 32 s each on one H100.", "PBEsol relaxation of a bulk metal in the DFT code (1 atoms): 8 s on 8 vCPUs (AMD EPYC).", "PBEsol relaxation of a clean slab, 2 runs (64 atoms): 19 to 473 s each on 16 vCPUs (AMD EPYC, AMD EPYC 9755).", "PBEsol single point of a clean slab, with the search for lower states, in the DFT code (64 atoms): 272 s on 16 vCPUs (Intel Xeon 6975P-C).", "PBEsol states of a free atom in the DFT code (1 atoms): 16 s on 8 vCPUs (AMD EPYC).", "PBEsol points that settle a minimum, and its search for lower states, in the DFT code (65 atoms): 29 s on one H100.", "PBEsol points that settle a saddle, and its search for lower states, in the DFT code (65 atoms): 28 s on one H100.", "RPBE relaxation of a bulk metal in the DFT code (1 atoms): 7 s on 8 vCPUs (AMD EPYC).", "RPBE relaxation of a clean slab, 2 runs (64 atoms): 35 to 199 s each on 16 vCPUs (AMD EPYC, Intel Xeon 6975P-C).", "RPBE single point of a clean slab, with the search for lower states, in the DFT code (64 atoms): 560 s on 16 vCPUs (Intel Xeon).", "RPBE states of a free atom in the DFT code (1 atoms): 24 s on 8 vCPUs (AMD EPYC).", "RPBE points that settle a minimum, and its search for lower states, in the DFT code (65 atoms): 37 s on one H100.", "RPBE points that settle a saddle, and its search for lower states, in the DFT code (65 atoms): 33 s on one H100."]}